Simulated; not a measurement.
{"formula": "MoSi2O6", "space_group": "C2/c", "property": "orbital make-up of the electronic states", "method": {"name": "r²SCAN+U (U = 2.7 eV on Mo), with Löwdin's projections of the states", "program": "our DFT code", "known_error": "In our tests on eleven compounds of Cr to Ni, VASP's U, which acts on other orbitals than our DFT code's, gave the d states 1 to 9 points more of the valence edge, in one made the lowest empty state another band's, and moved the d states' centre up by up to 0.4 eV and the anion's p down by up to 0.6 in the five where those were compared, while another choice of orbitals often changes a share by 10 to 60% of itself."}, "notes": ["Our DFT code projects the states on free atoms' orbitals, made orthogonal by Löwdin's method, and our own script averages over energy, so counts and shares are approximate.", "A shell's centre is the mean energy of the middle 80% of its filled states, over all its element's atoms, and its marks are the means around their 10% and 90% points. Its count includes its share of the bonds, so a formally empty shell has one too.", "What a shell has below the lowest energy that is counted, as in the 2s bands of N, O and F, is left out, so its count can be short.", "Energies are from the valence-band top, and states are counted down to −12 eV. A shell may have gaps between its marks, so its centre is a mean and needn't be a level. Weight in a distant band can pull a mark far out, and the centre too.", "The U lowers the filled states of the shell that it acts on and raises the empty ones, so these figures depend on its size.", "The shares of the highest filled and the lowest empty state are means over any states that are degenerate with them. Those within 0.3 eV can differ, since a flatter band nearby can outweigh that state.", "The rest of the states lies in shells that aren't named, such as most elements' outer s, or in no orbital, as between the atoms. Most metals' empty p shells aren't projected on, so their neighbours' counts and shares take in part of that weight.", "The remaining notes are on the crystal's structure and ground state.", "The gap in r²SCAN+U may be too narrow, but a U on Mo or W can also open a gap in a crystal that is really a metal.", "r²SCAN+U can choose the wrong magnetic order, or give one to a crystal that really has none."], "caution": "The crystal's structure or ground state is in some doubt; see the notes after the results.", "values": {"filled_shells": {"Mo 4d": {"electrons_per_atom": 3.7, "centre_eV": -3.99, "lower_mark_eV": -7.2, "upper_mark_eV": -0.3}, "Si 3p": {"electrons_per_atom": 0.9, "centre_eV": -6.06, "lower_mark_eV": -8.0, "upper_mark_eV": -3.2}, "O 2p": {"electrons_per_atom": 5.1, "centre_eV": -4.35, "lower_mark_eV": -7.7, "upper_mark_eV": -2.2}}, "shares_within_0.3_eV_of_the_valence_band_top_percent": {"Mo 4d": 47, "O 2p": 47, "Si 3p": 2, "the rest": 4}, "shares_within_0.3_eV_of_the_conduction_band_bottom_percent": {"Mo 4d": 73, "O 2p": 22, "Si 3p": 2, "the rest": 3}, "shares_of_the_highest_filled_state_percent": {"O 2p": 50, "Mo 4d": 44, "Si 3p": 1, "the rest": 4}, "shares_of_the_lowest_empty_state_percent": {"Mo 4d": 77, "O 2p": 19, "Si 3p": 2, "the rest": 3}, "other_spins_edge_below_the_valence_band_top_eV": 1.75, "other_spins_edge_above_the_conduction_band_bottom_eV": 1.22, "top_and_bottom_have_opposite_spins": false}, "structure": {"cell": {"a": 9.721, "b": 9.066, "c": 5.367, "beta": 110.74}, "sites": [["Mo", "4e", 0, 0.107, 0.25], ["Si", "8f", 0.1939, 0.4188, 0.2473], ["O", "8f", 0.1233, 0.0643, 0.6337], ["O", "8f", 0.1399, 0.2508, 0.2092], ["O", "8f", 0.1386, 0.498, 0.4642]], "relaxed_in": "r²SCAN+U (U = 2.7 eV on Mo)", "starting_structure": "a calculated one from the Alexandria database"}, "ground_state": {"method": "r²SCAN+U", "program": "our DFT code", "energy_above_hull_meV_per_atom": 85, "magnetic_order": "ferromagnetic", "kind_of_order_is_decided_in_this_method": false}, "notes_on_the_results": {"notes": ["The remaining notes are on the crystal's structure and ground state.", "Started from a learned potential's guess instead, DFT relaxes the crystal into another form, with space group C2/c and 11.98 Å³ per atom, which is 5 meV per atom lower.", "Another structure of this formula, one from the Materials Project in space group C2/c too but with its atoms arranged differently, lies 5 meV per atom below the crystal.", "The electrons with a U may settle in several states, and this is the lowest that a search found in this cell.", "A U works against bonds between atoms of Mo or W, and favours moments in their place: in our tests with r²SCAN, it removed the pairs of MoO₂'s measured structure, and took the real La₂Mo₂O₇ from 9 to 67 meV per atom above the hull. Here such atoms have moments and lie near enough to bond, so those moments, the structure and any gap may be false, and the crystal may seem more stable than it is."]}, "run_times": {"this_property": ["Our DFT code, r²SCAN+U single point with density of states (18 atoms, 80 k-points, 891-point k-mesh for the density of states, spin-polarised): 44 s on 16 vCPUs (AMD EPYC)."]}}